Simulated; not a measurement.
{"formula": "SrNiRh", "space_group": "Imma", "property": "magnetic moments under pressure", "method": {"name": "r²SCAN, from cells of slightly less and more volume with the shape and atoms relaxed, at 0 K", "program": "dft", "known_error": "In our tests of r²SCAN on three strongly magnetic metals, the net moment's fall with pressure was within 12% of the measured one in two of them, but three times too small in YFe₂, and in 29 crystals whose d ln m/d ln V was 1 or more, another meta-GGA found no magnetic order in half, and typically differed by a factor of two in the rest."}, "caution": "The crystal's structure or ground state is in some doubt; see the notes after the results.", "values": {"log_moment_slope_with_log_volume": 6.5, "hydrostatic_bulk_modulus_GPa": 97.1}, "structure": {"cell": {"a": 5.223, "b": 5.474, "c": 7.465}, "sites": [["Sr", "4e", 0, 0.25, 0.6244], ["Ni", "4c", 0.25, 0.25, 0.25], ["Rh", "4a", 0, 0, 0]], "relaxed_in": "r²SCAN", "starting_structure": "a calculated one from the Alexandria database"}, "ground_state": {"method": "r²SCAN", "program": "dft", "energy_above_hull_meV_per_atom": 36, "magnetic_order": "antiferromagnetic", "kind_of_order_is_decided_in_this_method": false}, "notes_on_the_results": {"notes": ["With 2% less and more volume (steps of 0.02 in ln V), and the shape and atoms relaxed, in the same magnetic order, the pressure changes by +2.03 and −1.85 GPa, which is a bulk modulus of 97.1 GPa. Each 1% of volume changes a by 0.34%, b by 0.32% and c by 0.34%.", "The integral of the spin density's size, which is 0.18 μB per atom, changes by −13.39% when squeezed and by +12.61% when stretched, so d ln m/d ln V is 6.50.", "The remaining notes are on the crystal's structure and ground state.", "The magnetic order is undecided, since the lowest states are too close to rank with confidence. DFT often gives a metal weak moments that the real one lacks, so this one's may not be real."]}, "run_times": {"this_property": ["r²SCAN relaxation in a fixed cell, 6 runs (12 atoms, 420 k-points, spin-polarised): from 24 s (1 step) to 52 s (3 steps) on 16 vCPUs (AMD EPYC), summing to 4.1 min."]}}